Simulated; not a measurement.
{"formula": "C15H13ClN2O2S", "space_group": "P-1", "property": "point defect", "of": {"defect": "N vacancy", "site_is_one_of": [["N", "2i", 0.2894, 0.3823, 0.7807], ["N", "2i", 0.4265, 0.5045, 0.304]]}, "method": {"name": "r²SCAN+rVV10 supercell at one k-point, searched from several starting structures in PBEsol, corrected for its size, and set against HSE06's band edges", "program": "VASP 6.6.1, with our DFT code for the band edges and the permittivity, and pydefect 0.10.1 for the correction", "known_error": "Seven anion vacancies' levels were 0.6 eV from measured ones on average; formation energies were 0.5 eV off for Schottky and Frenkel pairs, nearly all in halides, and a like calculation of neutral oxygen vacancies was 0.8 eV off."}, "notes": ["Charges from +3 to −1 were calculated, in a supercell of 136 atoms whose images lie 11.3 Å apart. There, at one mean-value k-point, away from Γ, VASP relaxed twelve defect structures with PBEsol, and then, with r²SCAN+rVV10, the best at each charge that the defect held. A relaxation stops, often at its first step in the second functional, once it is predicted to gain under 4 meV more in the first or 8 meV in the second, and that gain is counted. One that runs out of steps may have up to 50 meV left. The size correction (after Kumagai and Oba) uses a static permittivity of 2.9 to 4.2 by axis.", "Only the nearest neighbours are listed, so longer bonds may be left out.", "The remaining notes are on the crystal's structure and ground state.", "In a crystal of molecules, the gap in r²SCAN+rVV10 was typically 35 to 45% narrower than by G₀W₀ in our tests."], "caution": "Some of these results are doubtful; see the notes after them.", "values": {"stable_charges": null, "transition_levels": null, "formation_energy_with_fermi_level_at_valence_band_top_eV": null, "formation_energy_with_fermi_level_in_mid_gap_eV": null}, "structure": {"cell": {"a": 6.081, "b": 9.97, "c": 11.435, "alpha": 93.91, "beta": 93.88, "gamma": 93.91}, "sites": [["C", "2i", 0.0003, 0.3663, 0.3024], ["C", "2i", 0.001, 0.6531, 0.095], ["C", "2i", 0.0222, 0.7863, 0.2815], ["C", "2i", 0.0585, 0.8861, 0.8179], ["C", "2i", 0.0874, 0.3122, 0.7986], ["C", "2i", 0.1236, 0.2, 0.1644], ["C", "2i", 0.1565, 0.3284, 0.2242], ["C", "2i", 0.1807, 0.7197, 0.6788], ["C", "2i", 0.2041, 0.7128, 0.0706], ["C", "2i", 0.2104, 0.8461, 0.7394], ["C", "2i", 0.2246, 0.8461, 0.2544], ["C", "2i", 0.2447, 0.9888, 0.4296], ["C", "2i", 0.318, 0.8081, 0.1502], ["C", "2i", 0.3467, 0.4242, 0.205], ["C", "2i", 0.3877, 0.405, 0.6821], ["H", "2i", 0.0198, 0.4657, 0.3484], ["H", "2i", 0.0503, 0.1862, 0.6378], ["H", "2i", 0.0921, 0.419, 0.9679], ["H", "2i", 0.0786, 0.9844, 0.8653], ["H", "2i", 0.0845, 0.0281, 0.4081], ["H", "2i", 0.2246, 0.9068, 0.4879], ["H", "2i", 0.2762, 0.6839, -0.0108], ["H", "2i", 0.2967, 0.6883, 0.6161], ["H", "2i", 0.3515, 0.9145, 0.7258], ["H", "2i", 0.3561, 0.0698, 0.4729], ["H", "2i", 0.3705, 0.4806, 0.3828], ["H", "2i", 0.3649, 0.4378, 0.8533], ["H", "2i", 0.4776, 0.8549, 0.1334], ["O", "2i", 0.3418, 0.9443, 0.3256], ["O", "2i", 0.4256, 0.4325, 0.1096], ["N", "2i", 0.2894, 0.3823, 0.7807], ["N", "2i", 0.4265, 0.5045, 0.304], ["S", "2i", 0.3069, 0.341, 0.5452], ["Cl", "2i", 0.3107, 0.1398, 0.0699]], "relaxed_in": "r²SCAN+rVV10", "starting_structure": "a measured one from the Crystallography Open Database"}, "ground_state": {"method": "r²SCAN+rVV10", "program": "our DFT code", "energy_above_hull_meV_per_atom": 250, "magnetic_order": "none"}, "notes_on_the_results": {"notes": ["The band edges are HSE06's, by our DFT code, 3.1 eV apart. Aligned by the mean electrostatic potential, HSE06's valence-band top lies 0.37 eV below r²SCAN+rVV10's, and its conduction-band bottom 0.35 eV above r²SCAN+rVV10's, whose gap is 2.35 eV with the supercell's settings. Unless it is said below, a deep level stays put while those edges move, so its depth changes by that edge's shift.", "The defect's levels aren't settled, since the perfect crystal itself may gain by the distortion that the defect sets off.", "What follows is what came out all the same, and none of it is settled. As the Fermi level rises through the gap, the defect's charge goes from +1 to 0, then −1. (+1/0) lies 1.33 eV above the valence-band top and 1.74 eV below the conduction-band bottom. (0/−1) lies 1.39 eV above the valence-band top and 1.68 eV below the conduction-band bottom.", "At a charge of +1, one H atom nearby moves 2.3 Å, and then has 1 C at 1.10 Å, while 3 other H atoms move 1.2 to 1.6 Å towards the site, and 4 atoms have between them formed 1 C–H bond of 1.10 Å and 1 C–C bond of 1.48 Å. At a charge of 0, with one unpaired electron and 63% of the atoms' spin on five C, one H atom nearby moves 2.2 Å, and then has 1 C at 1.11 Å, while 3 other H atoms move 1.2 to 1.6 Å towards the site, and 4 atoms have between them formed 1 C–H bond of 1.11 Å and 1 C–C bond of 1.48 Å. At a charge of −1, one H atom nearby moves 2.1 Å, into the empty site, and then has 1 C at 1.10 Å, while 3 other H atoms move 1.1 to 1.5 Å towards the site, and 3 atoms have between them formed 1 C–H bond of 1.10 Å and 1 C–C bond of 1.53 Å.", "Formation energy, not settled: 1.48 eV with the Fermi level in mid-gap (0.30 eV at the valence-band top and −0.05 eV at the conduction-band bottom), with a chemical potential, counted from the element at 0 K, of −0.74 eV for N, in equilibrium with elemental C, solid CH₄ from the Materials Project, solid (NH₄)₂S₅ from the Materials Project and solid (NH₄)₂S from OQMD. By these energies the crystal can't form from Cl₂, H₂, N₂ and O₂ at 1000 K and 1 bar (−1.20 eV for Cl, −0.71 eV for H, −1.03 eV for N and −1.10 eV for O), so, of the growths that its competing phases allow, the one that needs the least of those gases is taken, whether or not it is the best. Where the energy is below zero, the defect would form until it had moved the Fermi level. These energies put the crystal 250 meV per atom above its competing phases of other formulas, so it is taken as level with them, which narrows the chemical potentials' range or fixes them.", "At a charge of 0 the defect can capture an electron from the conduction-band bottom, which frees 1.68 eV. Its luminescence isn't settled, since its levels aren't, so these numbers are only for information. The atoms then rearrange, by 5.5 amu^½ Å in mass-weighted distance, and give 1.61 eV to phonons, so the emission peaks at 0.07 eV. An atom moves by 1.5 Å or more, so that distance is too long if a like site lies nearer. By the forces that set off that motion, the phonons' mean energy is 28 meV, and so the Huang–Rhys factor is 58. That makes the band 0.50 eV wide at half its height in the cold, and 0.71 eV at 300 K. The two states' parabolas cross 0.00 eV up, which is the classical barrier to capture without light. Any error in HSE06's gap passes into these energies.", "It didn't settle on every site, so a lower one may have been missed."]}, "run_times": {"this_property": ["Our DFT code, r²SCAN single point, 2 runs (68 atoms): 10 s (16 k-points) and 32 s (60 k-points) on 16 vCPUs (Intel Xeon).", "Our DFT code, r²SCAN single point with band energies, 3 runs (68 atoms): from 11 s (32 k-points, bands at 4 k-points) to 22 s (16 k-points, bands at 86 k-points) on 16 vCPUs (AMD EPYC), summing to 47 s.", "Our DFT code, HSE06 single point with band energies (68 atoms, 16 k-points, bands at 1 k-point): 6.8 min on 32 vCPUs (Intel Xeon).", "Our DFT code, r²SCAN DFPT Γ-point phonons, permittivity and Born charges with their ground state (68 atoms, 24 k-points, further k-points of its own for the field's response): 5.5 min on 16 vCPUs (Intel Xeon).", "pydefect, finite-size charge corrections, 16 runs: 2 to 3 s each on 4 vCPUs, summing to 38 s.", "Its runs, timed or not, include those on the perfect crystal, and any on an element, but not those behind its hull of competing phases."]}}